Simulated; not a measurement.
{"formula": "Co(AsF6)2", "space_group": "P-1", "property": "one free layer's structure and bands, and the energy to peel it off the crystal", "method": {"name": "r²SCAN+U+rVV10 (U = 2.3 eV on Co), with HSE06 for the gap that is marked so", "program": "dft", "known_error": "Layers with moments or a Hubbard U are all but untested against measurement, and in our tests of r²SCAN+rVV10 on others its exfoliation energies lay within the wide scatter of measurements for three crystals and 35% under the one measurement for a fourth, the gaps of 11 monolayers were on average a fifth narrower than tunnelling spectra give on a substrate (which itself narrows them), and the ionisation energies of three dichalcogenides were within 0.15 eV of the usual values on a substrate, so that with the narrow gaps their affinities came out 0.4 to 0.6 eV too large, while wide-gap BN's ionisation energy was 1.5 eV too small. Those tests were all without HSE06."}, "notes": ["The gap is called direct or indirect in the zone of the layer's magnetic cell.", "The layer's gap and levels depend on the Hubbard U, and on the program: in our tests on three such layers, two programs' gaps differed by 0.03 to 0.5 eV.", "The layer's values leave out spin–orbit coupling.", "The free layer keeps the order of spins that it has within the crystal, and no other was tried.", "The shortest contact between the crystal's layers is F–F.", "The layer was relaxed with about 14 Å of vacuum between its images, keeping its symmetry, and wasn't tested for distortions or unstable vibrations. Its cell is converged to about 0.3% by its stress, with any steps made between relaxations in fixed cells.", "The space group and the ground state are the bulk crystal's, as are the sizes of the errors in the later notes, though their warnings about the method hold for the layer too.", "The remaining notes are on the crystal's structure and ground state.", "In our tests on five chlorides and bromides, the gap in r²SCAN with a U was up to 1.5 eV too narrow. We have tested no fluoride, whose gap may be several eV too narrow.", "r²SCAN+U+rVV10 can choose the wrong magnetic order, or give one to a crystal that really has none."], "caution": "Some of these results are doubtful; see the notes after them.", "values": {"exfoliation_energy_meV_per_Å2": 15.3, "exfoliation_energy_meV_per_atom": 23, "layer_band_gap_eV": 4.12, "layer_gap_is_direct": true, "layer_valence_top_at": "Γ", "layer_conduction_bottom_at": "Γ", "layer_band_gap_hse06_eV": 5.28, "layer_ionisation_energy_eV": 9.73, "layer_electron_affinity_eV": 5.62, "layer_magnetic_order": "antiferromagnetic", "layer_thickness_between_outermost_nuclei_Å": 6.88, "layer_strain_when_freed_percent": {"least": -0.3, "greatest": 0.2}, "layer_spacing_in_the_crystal_Å": 7.95, "shortest_contact_between_layers_Å": 2.82}, "structure": {"free_layer": {"layer_group_in_its_standard_setting": "p-1", "cell": {"a": 4.821, "b": 9.188, "gamma": 90.31}, "columns": ["element", "x", "y", "height_Å", "moment_within_its_sphere_μB"], "atoms": [["Co", 0.0, 0.0, 0.0, 2.66], ["Co", 0.5, 0.5, 0.0, -2.66], ["As", 0.0122, 0.6822, -2.092, 0.0], ["As", 0.5122, 0.1822, -2.092, 0.0], ["As", 0.4878, 0.8178, 2.092, 0.0], ["As", 0.9878, 0.3178, 2.092, 0.0], ["F", 0.3435, 0.2465, -3.439, 0.0], ["F", 0.8435, 0.7465, -3.439, 0.0], ["F", 0.1466, 0.5352, -2.872, 0.0], ["F", 0.6466, 0.0352, -2.872, 0.0], ["F", 0.2996, 0.7876, -2.287, 0.0], ["F", 0.7996, 0.2876, -2.287, 0.0], ["F", 0.2105, 0.0788, -1.624, 0.02], ["F", 0.7105, 0.5788, -1.624, -0.02], ["F", 0.3645, 0.324, -1.069, -0.02], ["F", 0.8645, 0.8239, -1.069, 0.02], ["F", 0.1552, 0.6152, -0.527, -0.02], ["F", 0.6552, 0.1152, -0.527, 0.02], ["F", 0.3448, 0.8848, 0.527, 0.02], ["F", 0.8448, 0.3848, 0.527, -0.02], ["F", 0.1355, 0.1761, 1.069, 0.02], ["F", 0.6355, 0.6761, 1.069, -0.02], ["F", 0.2895, 0.4212, 1.624, -0.02], ["F", 0.7895, 0.9212, 1.624, 0.02], ["F", 0.2004, 0.7124, 2.287, 0.0], ["F", 0.7004, 0.2124, 2.287, 0.0], ["F", 0.3534, 0.9648, 2.872, 0.0], ["F", 0.8534, 0.4648, 2.872, 0.0], ["F", 0.1565, 0.2535, 3.439, 0.0], ["F", 0.6565, 0.7535, 3.439, 0.0]], "relaxed_in": "r²SCAN+U+rVV10 (U = 2.3 eV on Co)"}, "bulk_crystal": {"cell": {"a": 4.825, "b": 5.192, "c": 8.333, "alpha": 74.59, "beta": 89.95, "gamma": 62.34}, "sites": [["Co", "1a", 0, 0, 0], ["As", "2i", 0.2591, 0.5064, 0.7382], ["F", "2i", 0.0196, 0.2719, 0.4316], ["F", "2i", 0.0031, 0.7215, 0.866], ["F", "2i", 0.0756, 0.2699, 0.7962], ["F", "2i", 0.4358, 0.7282, 0.7141], ["F", "2i", 0.4789, 0.7344, 0.0645], ["F", "2i", 0.4843, 0.7369, 0.3586]], "relaxed_in": "r²SCAN+U+rVV10 (U = 2.3 eV on Co)", "starting_structure": "a guess, made by putting other elements into another crystal's structure, and relaxing or resizing it with learned potentials"}}, "ground_state": {"method": "r²SCAN+U+rVV10", "program": "dft", "energy_above_hull_meV_per_atom": 0, "magnetic_order": "antiferromagnetic"}, "notes_on_the_results": {"notes": ["Where the edges lie is less sure than the gap, since other valleys may come close.", "In HSE06, by the DFT code, at the same positions and without spin–orbit coupling, the layer's gap is 5.28 eV. The crystal's gap in HSE06 is 5.24 eV.", "The cell given is the layer's magnetic one, with 2 times the area of its chemical cell.", "Its electrons with a Hubbard U keep the orbitals that they fill in the crystal."]}, "run_times": {"this_property": ["r²SCAN+U+rVV10 single point, 8 runs (30 atoms, spin-polarised): from 13 s (60 k-points) to 48 s (15 k-points, cell with vacuum) on 16 vCPUs (AMD EPYC), summing to 3.0 min.", "r²SCAN+U+rVV10 relaxation in a fixed cell, 5 runs (30 atoms, 15 k-points, spin-polarised, cell with vacuum): from 49 s (3 steps) to 76 s (6 steps) on 16 vCPUs (AMD EPYC), summing to 5.5 min.", "r²SCAN+U+rVV10 single point with band energies, 2 runs (30 atoms, 15 k-points, spin-polarised, cell with vacuum): 1.8 min (bands at 30 k-points) and 2.3 min (bands at 52 k-points) on 16 vCPUs (AMD EPYC).", "HSE06 single point with band energies (30 atoms, 6 k-points, bands at 4 k-points, spin-polarised, cell with vacuum): 64 s on 32 vCPUs (AMD EPYC).", "HSE06 single point with band energies (30 atoms, 16 k-points, bands at 4 k-points, spin-polarised): 80 s on 16 vCPUs (AMD EPYC).", "Together these used 4.3 vCPU-hours."]}}